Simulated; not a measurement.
{"step": "CHNC(CH3)NC* → CNC(CH3)NC* + H*", "face": "Rh(111)", "about": "Part of a network of reactions for the thermal atomic layer deposition of Rh on itself. The slab was cut from the crystal at rev-vdW-DF2's lattice (a = 3.811 Å), and is 6.6 Å thick, with its lowest 50% of atoms held. In rev-vdW-DF2's tests of this slab with Cl, CO and an adatom, a finer k-mesh than the energies' moved an energy of adsorption by up to 0.01 eV (0.6%), a wider cell (where the site was the same) by 0.04 eV (2.1%), and more held layers by 0.06 eV (3.0%), where the percentages are of those energies' mean size. The clean slab has no moment in rev-vdW-DF2, but r²SCAN+rVV10 has a magnetic state that is 3 meV an atom lower, which isn't used.", "method": "Plane-wave PAW DFT in our DFT code. rev-vdW-DF2 made the structures and vibrations, from starts that learned potentials proposed, and r²SCAN+rVV10, optB88-vdW and RPBE are single points on those structures. optB88-vdW is close kin to rev-vdW-DF2, so their agreement shows little, and RPBE has no dispersion, so it binds large fragments too weakly. A star marks what is adsorbed. Each fragment is alone in its cell on a clean face, where a film that grows is crowded and rough. Energies are electronic, with no zero-point energy unless they say so. The slab is Rh64, with its lowest 32 atoms held, in a cell of 1.01 nm² by 25 Å, with a dipole correction. Its k-mesh is 2×2 shifted for structures and 3×3 shifted for energies, which are extrapolated from a Gaussian smearing of 0.2 eV. Each energy had a search for lower electronic states. rev-vdW-DF2's also tested for a magnet, and the other methods have spin only where it found one. Wavenumbers are with the slab held still, so by the reduced mass the stretch of a bond to one of its atoms is too low, by up to about half where that atom is much the lighter. Reactants and products are each at their lowest found, and apart, from runs that aren't among those timed here. Atoms count as bonded within 1.22 times the sum of their covalent radii plus 0.1 Å, and hollows of different stacking aren't told apart.", "search": "The learned potential PET-MAD began 18 scans and 40 guesses with the bonds half made, and refined the lowest, which it also tried at 24 other places. Another learned potential climbed from 32 copies of the lowest tops. A second search began from a low pose of CHNC(CH3)NC* that DFT had relaxed, and DFT also tried pulling that apart. DFT tried 3 of the lowest paths, and a lower one may exist. Moves between sites and conformers are taken to be faster than the step. One calculator jumped between all these structures, which is the likely cause of any warning on its trajectory's energy.", "known_errors": ["Against 15 barriers of small molecules on Ru, Rh, Ir and NiAl, derived from measurements (three are those of functionals that match molecular beams, one of them RPBE), the mean absolute error was 0.41 eV (46% of the mean size) in rev-vdW-DF2, 0.50 (55%) in r²SCAN+rVV10, 0.35 (39%) in optB88-vdW and 0.16 (18%) in RPBE. On average rev-vdW-DF2 put the 7 from the gas 0.56 eV (77%) too low, the 5 splittings on the surface 0.29 eV (31%) too low and the 3 recombinations 0.28 eV (22%) too high. In rev-vdW-DF2, 29 differences between them of over 0.2 eV (0.87 on average) were 58% off, and 86% had the right sign. So rev-vdW-DF2 missed our pass mark (0.2 eV and 25%, with differences under 50% off and 85% right in sign). RPBE met it. Trends between faces are barely tested. No measured case had a halogen, a precursor or a large ligand, or was on Mo or a silicide.", "A random 162 steps were searched again on PET-MAD alone, about three times as hard and from another seed. In rev-vdW-DF2 its top was over 0.1 eV lower (about 14% of a typical barrier) in 24, and that much higher in 11. Only 10 of the lower ones were converged saddles that lead to the products, and those were at most 0.5 eV lower.", "As a test of the program alone, VASP made r²SCAN+rVV10 single points on the same structures for 1099 steps of smaller fragments without spin. Its barriers differed from our DFT code's by a mean 0.004 eV (0.6% of their mean size), and by at most 0.03."], "outcome": "On the lowest proposed path DFT found no saddle, and its start relaxed straight to the products. The top is no stationary point: DFT relaxed it with its reacting coordinates held where PET-MAD's path was highest, and with springs on any other bond within the adsorbate that was about to part.", "top_above_the_reactants_eV": {"optB88-vdW": 0.74, "RPBE": 0.54}, "reaction_energy_eV": {"rev-vdW-DF2": -0.32, "r²SCAN+rVV10": -0.38, "optB88-vdW": -0.28, "RPBE": -0.45, "range": "0.17 eV, 48% of their mean size (0.10 eV without RPBE)", "signs": "agree"}, "rates": {"about": "By transition-state theory, at kT/h over the highest in free energy of the top and the two sides, with no tunnelling, diffusion or count of equivalent paths. Where two fragments meet, a constant is per site, and is to be multiplied by both coverages. The adsorbate's atoms vibrate harmonically on a rigid slab, with imaginary modes and those under 50 cm⁻¹ raised to that, which understates the entropy of what is loosely bound.", "°C": [200, 300, 400], "forward": {"rev-vdW-DF2_zero_point_change_to_the_top_eV": -0.05, "rev-vdW-DF2_prefactor_over_the_top_at_300_°C_per_s": "1.7e+13", "log10_rate_constant_per_s": {"rev-vdW-DF2": [5.3, 6.8, 7.8], "r²SCAN+rVV10": [5.3, 6.8, 7.8], "optB88-vdW": [5.8, 7.2, 8.1], "RPBE": [8.0, 9.0, 9.6], "range": [2.7, 2.2, 1.8], "range_without_RPBE": [0.5, 0.4, 0.3]}}, "backward": {"rev-vdW-DF2_zero_point_change_to_the_top_eV": 0.09, "rev-vdW-DF2_prefactor_over_the_top_at_300_°C_per_s": "6.1e+12", "log10_rate_constant_per_s": {"rev-vdW-DF2": [0.0, 2.2, 3.8], "r²SCAN+rVV10": [-0.7, 1.7, 3.3], "optB88-vdW": [0.9, 3.0, 4.4], "RPBE": [1.3, 3.4, 4.8], "range": [2.0, 1.7, 1.5], "range_without_RPBE": [1.6, 1.3, 1.1]}}}, "in_rev-vdW-DF2": {"apart": {"CHNC(CH3)NC*": "C to 3 Rh; N to 1 Rh; C to 2 Rh", "CNC(CH3)NC*": "C to 3 Rh (×2)", "H*": "H to 3 Rh"}, "along_the_path": {"top": {"eV_against_the_top_on_the_structures_mesh": 0.0, "parting_C9–H10_Å": 1.13, "bonded": "C to 3 Rh; C to 2 Rh; H to 1 Rh"}, "after": {"eV_against_the_top_on_the_structures_mesh": -1.19, "parting_C9–H10_Å": 3.21, "bonded": "C to 3 Rh (×2); H to 3 Rh"}}, "at_the_top": {"bonds_to_the_slab_Å": {"C1–Rh(s)": [2.0, 2.0, 2.05], "C9–Rh(s)": [1.99, 2.48], "H10–Rh(s)": [1.94]}, "own_bonds_Å": {"C1–N2": 1.31, "N2–C3": 1.32, "C3–C4": 1.49, "C3–N8": 1.37, "N8–C9": 1.29}, "bader_charge_e": -0.42, "bader_charges_e": {"C1": 0.3, "N2": -1.21, "C3": 1.02, "C4": 0.04, "N8": -1.14, "C9": 0.47}, "work_function_eV": {"clean": 5.43, "with_it": 4.9}, "d_band_centre_of_the_bonded_atoms_when_clean_eV": -1.77, "largest_move_of_a_slab_atom_Å": 0.18, "wavenumbers_cm-1": "17i 56 77 79 215 245 252 282 415 458 484 504 559 619 678 838 974 1008 1188 1265 1309 1354 1373 1418 1433 1533 2505 2954 3005 3064", "structure_Å": "C1 0.00 0.00 1.33; N2 0.10 0.05 2.63; C3 -0.67 -0.61 3.48; C4 -0.46 -0.40 4.95; H5 0.37 0.29 5.12; H6 -0.27 -1.36 5.44; H7 -1.38 0.02 5.40; N8 -1.65 -1.49 3.11; C9 -2.03 -1.68 1.89; H10 -2.87 -2.44 1.86; Rh(s) -1.47 -0.84 0.18; Rh(s) 1.31 -0.84 0.07; Rh(s) -0.08 1.55 0.07; Rh(s) -2.77 -3.18 0.06"}}, "notes": ["Another path has a saddle in rev-vdW-DF2, at +0.23 eV from this top."], "run_times": ["a search for a fragment's poses with the learned potential PET-MAD (74 atoms): 790 s on 16 vCPUs (Intel Xeon).", "a search for a step's saddles with the learned potential PET-MAD, 2 runs (74 atoms): 1,296 to 1,519 s each on 16 vCPUs (Intel Xeon).", "rev-vdW-DF2 search for a saddle and its ends in our DFT code, with the learned potential PET-MAD choosing the steps, 4 runs (74 atoms): 417 to 3,224 s each on 16 vCPUs (AMD EPYC, Intel Xeon).", "rev-vdW-DF2 relaxation of a slab in our DFT code (64 atoms): 27 s on 16 vCPUs (AMD EPYC).", "rev-vdW-DF2 single point on a slab in our DFT code, with a search for lower electronic states, 3 runs (64 to 74 atoms): 18 to 331 s each on 16 vCPUs (AMD EPYC).", "r²SCAN+rVV10 single point on a slab in our DFT code, with a search for lower electronic states, 2 runs (64 to 74 atoms): 101 to 137 s each on 16 vCPUs (AMD EPYC).", "optB88-vdW single point on a slab in our DFT code, with a search for lower electronic states, 2 runs (64 to 74 atoms): 40 to 123 s each on 16 vCPUs (AMD EPYC, Intel Xeon).", "RPBE single point on a slab in our DFT code, with a search for lower electronic states, 2 runs (64 to 74 atoms): 29 to 80 s each on 16 vCPUs (AMD EPYC, Intel Xeon).", "searches for saddles and their ends with a learned potential, and not DFT (74 atoms): 15 s on one shared H100.", "rev-vdW-DF2 force constants of an adsorbate by finite differences in our DFT code, 2 runs (74 atoms): 475 to 638 s each on 16 vCPUs (AMD EPYC, Intel Xeon)."]}